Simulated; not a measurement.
{"formula": "Ba6SbS2Cl3", "space_group": "C2/m", "property": "orbital make-up of the electronic states", "method": {"name": "r²SCAN+rVV10, with Löwdin's projections of the states", "program": "our DFT code", "known_error": "In our tests on 61 crystals, our DFT code and VASP agreed within 0.05 eV on a centre and 1 point on a share nine times in ten, but another choice of orbitals often changes a share by 10 to 60% of itself, and typically moves a centre by 0.1 eV, or by 0.3 for an early metal's d and 0.7 for a metal's p."}, "notes": ["Our DFT code projects the states on free atoms' orbitals, made orthogonal by Löwdin's method, and our own script averages over energy, so counts and shares are approximate.", "A shell's centre is the mean energy of the middle 80% of its filled states, over all its element's atoms, and its marks are the means around their 10% and 90% points. Its count includes its share of the bonds, so a formally empty shell has one too.", "Energies are from the Fermi level, and states are counted down to −17 eV. A shell may have gaps between its marks, so its centre is a mean and needn't be a level. Weight in a distant band can pull a mark far out, and the centre too.", "Densities of states are of both spins, and are converged to about 5%, except beside narrow peaks and in dips. Those at the Fermi level are averaged over about 0.1 eV, so beside a steep edge they take in its tail.", "The rest of the states lies in shells that aren't named, such as most elements' outer s, or in no orbital, as between the atoms. Most metals' empty p shells aren't projected on, so their neighbours' counts and shares take in part of that weight.", "The empty d shell of Ba is projected on for the shares, and not for the counts.", "The d shell of Ba is wide enough to take in part of the neighbours' states, so its weight at the Fermi level can be too high.", "These states are calculated without spin–orbit coupling, which would split Ba 5p and Sb 5p."], "values": {"filled_shells": {"Ba 5p": {"electrons_per_atom": 5.9, "centre_eV": -14.79, "lower_mark_eV": -15.2, "upper_mark_eV": -14.3}, "Sb 5s": {"electrons_per_atom": 1.8, "centre_eV": -8.91, "lower_mark_eV": -10.0, "upper_mark_eV": -8.8}, "Sb 5p": {"electrons_per_atom": 5.0, "centre_eV": -2.11, "lower_mark_eV": -3.0, "upper_mark_eV": -2.0}, "S 3p": {"electrons_per_atom": 5.4, "centre_eV": -4.0, "lower_mark_eV": -4.3, "upper_mark_eV": -3.9}, "Cl 3p": {"electrons_per_atom": 5.8, "centre_eV": -6.6, "lower_mark_eV": -6.8, "upper_mark_eV": -6.5}}, "states_at_the_fermi_level_per_eV_per_atom": 0.35, "mean_states_per_eV_per_atom_in_ranges_from_the_fermi_level": {"−1.5 to 0 eV": 0.11, "−0.3 to 0 eV": 0.3, "0 to 0.3 eV": 0.45, "0 to 1.5 eV": 0.64}, "shares_at_the_fermi_level_percent": {"Ba 5d": 89, "Cl 3p": 2, "Sb 5p": 1, "S 3p": 1, "the rest": 7}, "states_at_the_fermi_level_per_eV_per_atom_of_its_element": {"Ba 5d": 0.62, "Sb 5s": 0.001, "Sb 5p": 0.061, "S 3p": 0.025, "Cl 3p": 0.026}}, "structure": {"cell": {"a": 7.998, "b": 13.857, "c": 7.838, "beta": 109.93}, "sites": [["Ba", "4i", 0.2682, 0, 0.7589], ["Ba", "8j", 0.245, 0.3256, 0.7595], ["Sb", "2a", 0, 0, 0], ["S", "4g", 0, 0.3332, 0], ["Cl", "2d", 0, 0.5, 0.5], ["Cl", "4h", 0, 0.1612, 0.5]], "relaxed_in": "r²SCAN+rVV10", "starting_structure": "a calculated one from the Alexandria database"}, "ground_state": {"method": "r²SCAN+rVV10", "program": "our DFT code", "energy_above_hull_meV_per_atom": 38, "magnetic_order": "none"}, "notes_on_the_results": {"notes": ["Within 1.5 eV of the Fermi level the density of states, per eV and atom and averaged over about 0.1 eV, is highest (0.94) at +1.45 eV. Unaveraged, it is under 0.002, as in a gap or a very light band, from about −1.99 to −0.84 eV."]}, "run_times": {"this_property": ["Our DFT code, r²SCAN+rVV10 single point with density of states, 2 runs (12 atoms, 180 k-points, 900-point k-mesh for the density of states): 44 s to 1.8 min each on 16 vCPUs.", "Of these, the runs added for the analysis of the shells (methods run: r²SCAN+rVV10) used 29 vCPU-minutes.", "Of these, the runs added for the analysis of the Fermi level (methods run: r²SCAN+rVV10) used 12 vCPU-minutes.", "A calculation may also rest on runs that weren't added for it."]}}